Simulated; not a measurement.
{"formula": "La3Rh7Ir2", "space_group": "R-3m", "property": "band gap", "method": {"name": "HSE06, without phonons or spin–orbit coupling", "program": "dft", "known_error": "In our tests HSE06 closed several narrow gaps, of up to 0.3 eV, and an optical one of 0.75 eV. A zero can also be false where the real crystal has a lower symmetry."}, "values": {"band_gap_eV": 0.0, "band_gap_with_spin_orbit_eV": null}, "structure": {"cell": {"a": 5.343, "c": 26.545}, "sites": [["La", "3a", 0, 0, 0], ["La", "6c", 0, 0, 0.1383], ["Rh", "3b", 0, 0, 0.5], ["Rh", "18h", 0.165, 0.835, 0.4136], ["Ir", "6c", 0, 0, 0.3319]], "relaxed_in": "r²SCAN", "starting_structure": "a calculated one from the Alexandria database"}, "ground_state": {"method": "r²SCAN", "program": "dft", "energy_above_hull_meV_per_atom": 50, "band_gap_eV": 0.0, "band_gap_with_spin_orbit_eV": 0.0, "magnetic_order": "none"}, "notes_on_the_results": {"notes": ["HSE06 with spin–orbit coupling wasn't run, since so plain a metal would have no gap with it either."]}, "run_times": {"this_property": ["HSE06 single point with band energies (12 atoms, 64 k-points, bands at 10 k-points): 49 s on 16 vCPUs (AMD EPYC)."]}}